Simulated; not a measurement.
{"formula": "C14H10O10", "space_group": "P-1", "property": "relaxed structure and formation energy", "method": {"name": "r²SCAN+rVV10", "program": "dft", "known_error": "On molecular and organic crystals with hydrogen in our tests, none with a Hubbard U, it put 14 formation energies 0.1 eV per atom below their measured enthalpies, and made volumes 5% too small, on average. Its competing phases and elements may have used any of our builds. Put on one zero, their energies agreed within 0.13 meV per atom in nine of ten, but about one magnetic run in fifty ended in another state."}, "notes": ["The hull is built from a list of measured and predicted phases of these elements, in the same method. Most of those were relaxed by a learned potential and then loosely by DFT, which in a few left the potential's cell as it was.", "The formation energy leaves out zero-point energy, which matters with so much hydrogen.", "The cohesive energy is relative to free atoms, and not to free molecules.", "An organic compound can lie far above the hull and still keep, since its bonds change only over high barriers.", "The groups are judged by their atoms' distances, and leave out bonds to metals.", "A label such as C1 counts that element's sites, in the structure's order.", "The formation energy is relative to graphite, H₂ molecules and O₂ molecules.", "Our list of phases has no other structure of this formula, so none was compared.", "In a crystal of molecules, the gap in r²SCAN+rVV10 was typically 35 to 45% narrower than by G₀W₀ in our tests."], "values": {"formation_energy_eV_per_atom": -0.625, "energy_above_hull_meV_per_atom": 151, "cohesive_energy_eV_per_atom": 5.32, "band_gap_eV": 2.15, "gap_is_direct": false, "least_direct_gap_eV": 2.2, "density_g_per_cm3": 1.9, "volume_Å3_per_atom": 8.7, "magnetic_order": "none", "covalent_groups_of_non_metals_per_formula_unit": {"C14H6O8": 1, "H2O": 2}, "dimensions_of_bonding": 0, "is_polar": false, "nearest_neighbours_Å": {"H–O": 0.97, "C–H": 1.08, "C–O": 1.22, "C–C": 1.39}, "neighbours": {"C1, C2 and C4": "1 O at 1.34 to 1.37 Å and 2 C at 1.39 to 1.42 Å", "C3": "1 H at 1.08 Å and 2 C at 1.39 and 1.40 Å (C–C–C 119°)", "C5 and C6": "3 C at 1.39 to 1.44 Å", "C7": "2 O at 1.22 and 1.37 Å and 1 C at 1.44 Å", "H1": "1 C at 1.08 Å", "H2, H4 and H5": "1 O at 0.99 to 1.00 Å, facing 1 O at 1.65 to 1.74 Å (O–H···O 160 to 173°)", "H3": "1 O at 0.97 Å, facing 1 O at 2.25 Å (O–H···O 130°)", "O1 and O2": "1 H at 0.99 to 1.00 Å and 1 C at 1.34 Å", "O3": "1 C at 1.22 Å", "O4": "2 C at 1.37 Å (122° apart)", "O5": "2 H at 0.97 and 0.99 Å (105° apart)"}, "lowest_mixture_of_other_formulas": [{"formula": "H2O", "space_group": "R-3", "share_of_atoms": 0.441, "formation_energy_eV_per_atom": -1.067, "structure_is_from": "the Materials Project"}, {"formula": "C", "share_of_atoms": 0.338}, {"formula": "CO2", "space_group": "Pa-3", "share_of_atoms": 0.221, "formation_energy_eV_per_atom": -1.384, "structure_is_from": "the Materials Project"}], "energy_above_that_mixture_meV_per_atom": 151}, "measured": ["Measured at 100 K: a = 4.601 Å, b = 7.625 Å, c = 9.395 Å, α = 101.96°, β = 96.92° and γ = 103.46° (Tokutomi et al., New Journal of Chemistry, 2018; COD 7057578). The relaxed volume is 4.1% smaller. In the measured cell, the relaxed fractional coordinates put every atom but H within 0.05 Å of its measured place, and every H within 0.21 Å. A measured place of H is often rough, above all where it was found with X-rays, which hardly see H and put it too near the atom that it is bonded to.", "Measured: volume 9.08 Å³/atom (100 K, diffraction)."], "structure": {"cell": {"a": 4.589, "b": 7.518, "c": 9.138, "alpha": 101.46, "beta": 96.13, "gamma": 103.98}, "sites": [["C", "2i", 0.0451, 0.4734, 0.2847], ["C", "2i", 0.0592, 0.362, 0.7028], ["C", "2i", 0.0679, 0.6785, 0.8391], ["C", "2i", 0.2814, 0.3567, 0.8163], ["C", "2i", 0.286, 0.6683, 0.9537], ["C", "2i", 0.3923, 0.5071, 0.9417], ["C", "2i", 0.3948, 0.817, 0.0894], ["H", "2i", 0.0164, 0.1974, 0.1509], ["H", "2i", 0.2307, 0.7716, 0.4798], ["H", "2i", 0.2663, 0.1025, 0.4451], ["H", "2i", 0.3251, 0.3638, 0.3899], ["H", "2i", 0.4002, 0.0858, 0.2951], ["O", "2i", 0.0544, 0.7867, 0.4147], ["O", "2i", 0.2602, 0.4823, 0.3985], ["O", "2i", 0.305, 0.9585, 0.1187], ["O", "2i", 0.3875, 0.1996, 0.8024], ["O", "2i", 0.4242, 0.1682, 0.3974]], "relaxed_in": "r²SCAN+rVV10", "before_relaxation": {"source": "a measured one from the Crystallography Open Database", "space_group": "P-1", "cell": {"a": 4.601, "b": 7.625, "c": 9.395, "alpha": 101.96, "beta": 96.92, "gamma": 103.46}, "sites": [["C", "2i", 0.045, 0.4745, 0.2807], ["C", "2i", 0.0594, 0.3642, 0.7071], ["C", "2i", 0.0661, 0.6764, 0.8414], ["C", "2i", 0.2803, 0.3584, 0.8189], ["C", "2i", 0.2844, 0.6653, 0.9535], ["C", "2i", 0.3907, 0.5072, 0.9425], ["C", "2i", 0.3956, 0.8156, 0.0881], ["H", "2i", 0.0052, 0.2153, 0.1519], ["H", "2i", 0.1859, 0.7615, 0.4681], ["H", "2i", 0.293, 0.112, 0.433], ["H", "2i", 0.302, 0.3808, 0.386], ["H", "2i", 0.409, 0.102, 0.314], ["O", "2i", 0.0525, 0.7838, 0.4104], ["O", "2i", 0.2615, 0.484, 0.3951], ["O", "2i", 0.3077, 0.9548, 0.1156], ["O", "2i", 0.386, 0.2011, 0.8053], ["O", "2i", 0.419, 0.1665, 0.3972]]}}, "notes_on_the_results": {"notes": ["DFT reaches this structure both by itself and after a learned potential has taken the relaxation's first steps. No distortion of lower symmetry was looked for, except any that an order of spins or orbitals brings, so the crystal may be unstable against one.", "The strongest bonds, judged by their lengths, form separate C₁₄H₆O₈ and H₂O groups, and the shortest contact between those is H–O at 1.65 Å. Between atoms other than H it is O–O at 2.64 Å.", "No moments survive from a start with parallel spins.", "The band gap is indirect, from a point near k = (0.33, 0.03, −0.42) to the zone-boundary point k = (0.5, 0, 0). The least direct gap lies at the zone-boundary point k = (0.5, 0, 0). Here k is in the reciprocal axes of the conventional cell."]}, "run_times": {"relaxation_and_ground_state": ["The learned potential PET-MAD, first guess at the structure, which DFT may not use (34 atoms): 28 s on 4 vCPUs (AMD EPYC).", "r²SCAN+rVV10 single point, 2 runs (34 atoms, 36 k-points, spin-polarised): 13 to 16 s each on 16 vCPUs (Intel Xeon).", "r²SCAN+rVV10 relaxation, 5 runs (34 atoms): from 5 s (36 k-points, 2 steps) to 25 s (36 k-points, 13 steps) on 16 vCPUs, summing to 78 s.", "r²SCAN+rVV10 single point with band energies, 2 runs (34 atoms, 36 k-points): 9 s (bands at 38 k-points) and 16 s (bands at 134 k-points) on 16 vCPUs (Intel Xeon).", "Together these used 37 vCPU-minutes."]}}